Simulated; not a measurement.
{"formula": "Cs2PbZnO4", "space_group": "I-4", "property": "spin–orbit splittings at the band edges", "method": {"name": "r²SCAN with spin–orbit coupling", "program": "dft", "known_error": "In our tests on 11 semiconductors with no atom heavier than tellurium, r²SCAN's split-off energies were typically 5% under the measured ones (in Carrier and Wei, arXiv:cond-mat/0403409), while its gaps are usually too narrow, and its spin splittings have had only one test against measurement (Sakano et al., arXiv:1205.3005)."}, "notes": ["The bands, and so the gap, were made self-consistent with spin–orbit coupling, with no atom moved.", "The remaining notes are on the crystal's structure and ground state.", "The gap of an oxide of Zn, Cd, In or tetravalent Sn in r²SCAN is often half the real one."], "caution": "Some of these results are doubtful; see the notes after them.", "values": {"r²SCAN_gap_without_the_coupling_eV": 1.39, "r²SCAN_gap_with_the_coupling_eV": 1.41, "valence_top_at": "Γ", "conduction_bottom_at": "Γ", "valence_spin_splitting_meV": 0, "valence_spin_splitting_coefficient_α_eV_Å": 0.06, "conduction_spin_splitting_meV": 0, "conduction_spin_splitting_coefficient_α_eV_Å": "under 0.05"}, "structure": {"cell": {"a": 6.303, "c": 8.139}, "sites": [["Cs", "2a", 0, 0, 0], ["Cs", "2c", 0, 0.5, 0.25], ["Pb", "2b", 0, 0, 0.5], ["Zn", "2d", 0, 0.5, 0.75], ["O", "8g", 0.1202, 0.255, 0.6336]], "relaxed_in": "r²SCAN", "starting_structure": "a calculated one from the Alexandria database"}, "ground_state": {"method": "r²SCAN", "program": "dft", "energy_above_hull_meV_per_atom": 48, "magnetic_order": "none"}, "notes_on_the_results": {"notes": ["r²SCAN's gap with the coupling, 1.41 eV, is well under HSE06's with spin–orbit coupling, 2.41, which can make the spin splittings many times too large.", "Without the coupling, neither edge is a threefold level that lies clear of the other bands, so no split-off energy is given.", "Spins at the valence edge: the band's two branches lie within 1 meV of each other. Near Γ they part by 2αk, with a linear coefficient α of 0.06 eV Å across [0 0 1] and next to nothing along it. The spins turn the opposite way to k as k goes round the point, in Dresselhaus's pattern. Their component along any one axis makes up at most 50% of their squared length, with each direction of k weighted by its splitting squared. Rashba's pattern makes up 0% of the spins' squared length, with the same weights.", "Spins at the conduction edge: the band's two branches lie within 1 meV of each other. Near Γ they have no splitting that is linear in k, or one with a coefficient under 0.05 eV Å. The fit gives about 0.009, which is too small to be resolved here."]}, "run_times": {"this_property": ["r²SCAN+SOC single point with band energies (8 atoms, 4×4×4 k-mesh, with a search for the band edges over many further k-points): 29 s on 16 vCPUs (Intel Xeon)."]}}